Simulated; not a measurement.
{"formula": "FeCo14Ni", "space_group": "Amm2", "property": "relaxed structure and formation energy", "method": {"name": "r²SCAN", "program": "dft", "known_error": "On magnetic metals in our tests, it missed measured formation enthalpies by 0.08 eV per atom and volumes by 2% on average. Its competing phases and elements may have used any of our builds. Put on one zero, their energies agreed within 0.13 meV per atom in nine of ten, but about one magnetic run in fifty ended in another state."}, "notes": ["A learned potential took the relaxation's first steps, and DFT finished it. No distortion of lower symmetry was looked for, except any that an order of spins or orbitals brings, so the crystal may be unstable against one.", "The hull is built from a list of measured and predicted phases of these elements, in the same method. Most of those were relaxed by a learned potential and then loosely by DFT, which in a few left the potential's cell as it was.", "In our tests the cohesive energies of 22 transition metals missed by 0.4 eV per atom on average, and a compound carries its elements' errors in proportion.", "The states at the Fermi level are averaged over about 0.1 eV.", "A label such as Co1 counts that element's sites, in the structure's order.", "The formation energy is relative to ferromagnetic bcc Fe, ferromagnetic fcc Co (lower in r²SCAN than its usual form) and ferromagnetic fcc Ni.", "Our list of phases has no other structure of this formula, so none was compared.", "r²SCAN puts the magnetic metals Cr, Fe and Co too low in energy beside many of their compounds, so one that has been made can seem unstable, most of all where that element is among its competing phases. In our tests, the formation energies of CoSb, Co₂P, Zr₂Co, HfCo₂, FeGe, FeSi and Cr₃Si lay about 0.1 to 0.2 eV per atom above measured ones, but those of Pt's alloys with Cr or Fe (CrPt₃, FePt, FePt₃ and Fe₃Pt) lay about as far below.", "r²SCAN can give a metal moments that are too large, or that the real one lacks, and can choose the wrong order."], "values": {"formation_energy_eV_per_atom": 0.006, "energy_above_hull_meV_per_atom": 39, "cohesive_energy_eV_per_atom": 4.71, "band_gap_eV": 0.0, "states_at_fermi_level_per_eV_per_atom": 0.59, "unenhanced_sommerfeld_coefficient_mJ_per_K2_per_mol_of_atoms": 1.39, "density_g_per_cm3": 9.05, "volume_Å3_per_atom": 10.78, "magnetic_order": "ferromagnetic", "kind_of_order_is_decided_in_this_method": true, "net_moment_μB_per_formula_unit": 28.63, "dimensions_of_bonding": 3, "is_polar": true, "nearest_neighbours_Å": {"Co–Co": 2.43, "Co–Ni": 2.44, "Fe–Co": 2.48}, "neighbours": {"Fe": "10 Co (4 at 2.48, 4 at 2.51 and 2 at 2.52 Å) and 2 Ni at 2.48 Å [anticuboctahedron]", "Co1, Co2 and Co6": "12 Co at 2.43 to 2.53 Å [anticuboctahedron]", "Co3": "1 Ni at 2.44 Å and 11 Co at 2.44 to 2.53 Å [cuboctahedron]", "Co4": "11 Co at 2.43 to 2.53 Å and 1 Fe at 2.52 Å [cuboctahedron]", "Co5": "8 Co at 2.44 to 2.53 Å, 2 Ni at 2.47 and 2.49 Å and 2 Fe at 2.48 Å [anticuboctahedron]", "Co7": "10 Co at 2.43 to 2.52 Å, 1 Ni at 2.48 Å and 1 Fe at 2.51 Å [cuboctahedron]", "Ni": "10 Co at 2.44 to 2.49 Å and 2 Fe at 2.48 Å [anticuboctahedron]"}, "lowest_mixture_of_other_formulas": [{"formula": "Co", "share_of_atoms": 0.604}, {"formula": "Co3Ni", "space_group": "P6_3/mmc", "share_of_atoms": 0.25, "formation_energy_eV_per_atom": -0.021, "structure_is_from": "the Materials Project"}, {"formula": "Fe3Co4", "space_group": "I4/mmm", "share_of_atoms": 0.146, "formation_energy_eV_per_atom": -0.189, "structure_is_from": "Alexandria"}], "energy_above_that_mixture_meV_per_atom": 39}, "structure": {"cell": {"a": 8.103, "b": 4.955, "c": 8.589}, "sites": [["Fe", "2a", 0, 0, 0], ["Co", "2b", 0.5, 0, 0.1672], ["Co", "2b", 0.5, 0, 0.6679], ["Co", "4c", 0.2434, 0, 0.3345], ["Co", "4c", 0.2568, 0, 0.8336], ["Co", "4d", 0, 0.2498, 0.2498], ["Co", "4e", 0.5, 0.2495, 0.9173], ["Co", "8f", 0.2521, 0.2452, 0.585], ["Ni", "2a", 0, 0, 0.5013]], "relaxed_in": "r²SCAN", "before_relaxation": {"source": "a calculated one from the Alexandria database", "space_group": "Amm2", "cell": {"a": 8.114, "b": 5.009, "c": 8.655}, "sites": [["Fe", "2a", 0, 0, 0], ["Co", "2b", 0.5, 0, 0.1642], ["Co", "2b", 0.5, 0, 0.665], ["Co", "4c", 0.2477, 0, 0.3318], ["Co", "4c", 0.2528, 0, 0.8307], ["Co", "4d", 0, 0.2485, 0.2489], ["Co", "4e", 0.5, 0.2494, 0.9141], ["Co", "8f", 0.2524, 0.247, 0.582], ["Ni", "2a", 0, 0, 0.4991]]}}, "notes_on_the_results": {"notes": ["The relaxed crystal is itself among the listed phases, one from Alexandria."]}, "run_times": {"relaxation_and_ground_state": ["The learned potential PET-OMat, first guess at the structure, which DFT may not use (16 atoms): 8 s on 4 vCPUs (Intel Xeon).", "r²SCAN single point, 2 runs (16 atoms): 22 s (288 k-points, light settings) and 27 s (75 k-points, spin-polarised) on 4 vCPUs (AMD EPYC).", "r²SCAN single point, 52 runs (spin-polarised): from 19 s (16 atoms, 288 k-points, light settings) to 2.7 min (16 atoms, 1,296 k-points) on 16 vCPUs, summing to 40 min.", "r²SCAN relaxation, 7 runs (spin-polarised): from 38 s (16 atoms, 256 k-points, 6 steps) to 2.9 min (16 atoms, 1,296 k-points, 7 steps) on 16 vCPUs (AMD EPYC), summing to 12 min.", "r²SCAN single point with band energies (16 atoms, 1,296 k-points, bands at 223 k-points, spin-polarised): 2.5 min on 16 vCPUs (AMD EPYC).", "Together these used 14 vCPU-hours."]}}